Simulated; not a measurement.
{"formula": "Zr3Rh2Au3", "space_group": "P-62m", "property": "orbital make-up of the electronic states", "method": {"name": "r²SCAN, with Löwdin's projections of the states", "program": "our DFT code", "known_error": "In our tests on 61 crystals, our DFT code and VASP agreed within 0.05 eV on a centre and 1 point on a share nine times in ten, but another choice of orbitals often changes a share by 10 to 60% of itself, and typically moves a centre by 0.1 eV, or by 0.3 for an early metal's d and 0.7 for a metal's p."}, "notes": ["Our DFT code projects the states on free atoms' orbitals, made orthogonal by Löwdin's method, and our own script averages over energy, so counts and shares are approximate.", "A shell's centre is the mean energy of the middle 80% of its filled states, over all its element's atoms, and its marks are the means around their 10% and 90% points. Its count includes its share of the bonds, so a formally empty shell has one too.", "Energies are from the Fermi level, and states are counted down to −12 eV, or −17 for Zr 4d. A shell may have gaps between its marks, so its centre is a mean and needn't be a level. Weight in a distant band can pull a mark far out, and the centre too.", "Densities of states are of both spins, and are converged to about 5%, except beside narrow peaks and in dips. Those at the Fermi level are averaged over about 0.1 eV, so beside a steep edge they take in its tail.", "The rest of the states lies in shells that aren't named, such as most elements' outer s, or in no orbital, as between the atoms. Most metals' empty p shells aren't projected on, so their neighbours' counts and shares take in part of that weight.", "These states are calculated without spin–orbit coupling, which would split Au 5d."], "values": {"filled_shells": {"Zr 4d": {"electrons_per_atom": 3.0, "centre_eV": -2.75, "lower_mark_eV": -5.7, "upper_mark_eV": -0.3}, "Rh 4d": {"electrons_per_atom": 8.3, "centre_eV": -3.02, "lower_mark_eV": -5.0, "upper_mark_eV": -1.6}, "Au 5d": {"electrons_per_atom": 9.6, "centre_eV": -4.94, "lower_mark_eV": -6.1, "upper_mark_eV": -3.1}}, "states_at_the_fermi_level_per_eV_per_atom": 0.59, "mean_states_per_eV_per_atom_in_ranges_from_the_fermi_level": {"−1.5 to 0 eV": 0.48, "−0.3 to 0 eV": 0.63, "0 to 0.3 eV": 0.57, "0 to 1.5 eV": 0.71}, "shares_at_the_fermi_level_percent": {"Zr 4d": 60, "Rh 4d": 10, "Au 5d": 9, "the rest": 21}, "states_at_the_fermi_level_per_eV_per_atom_of_its_element": {"Zr 4d": 0.93, "Rh 4d": 0.24, "Au 5d": 0.14}}, "structure": {"cell": {"a": 7.204, "c": 3.279}, "sites": [["Zr", "3f", 0.4123, 0, 0], ["Rh", "2d", "1/3", "2/3", 0.5], ["Au", "3g", 0.7705, 0, 0.5]], "relaxed_in": "r²SCAN", "starting_structure": "a calculated one from the Alexandria database"}, "ground_state": {"method": "r²SCAN", "program": "our DFT code", "energy_above_hull_meV_per_atom": 8, "magnetic_order": "none"}, "notes_on_the_results": {"notes": ["Within 1.5 eV of the Fermi level the density of states, per eV and atom and averaged over about 0.1 eV, is highest (1.13) at the upper end of that range. Within 1.5 eV of the Fermi level it is lowest (0.29) at −1.25 eV."]}, "run_times": {"this_property": ["Our DFT code, r²SCAN single point with density of states (8 atoms, 396 k-points, 2,420-point k-mesh for the density of states): 67 s on 4 vCPUs (AMD EPYC)."]}}